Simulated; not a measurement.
{"formula": "BaVOF4", "space_group": "Fdd2", "property": "refractive index and optical absorption", "method": {"name": "r²SCAN+U by independent particles, moved to HSE06's gap, without excitons, local fields, phonons or spin–orbit coupling", "program": "dft", "known_error": "We have no test on magnets, and in our tests on 54 other crystals with direct gaps over 1.2 eV, it missed the refractive index measured below the gap by 3% on average."}, "notes": ["In a magnet one shift for all transitions is crude, and those within an ion's own shell, which colour many such crystals, are missing.", "The onsets share the error of HSE06's gap. In our tests on seven magnetic oxides of Ti or V, HSE06's gap was 0.9 to 2.2 eV wider than the measured one.", "Coordinates of k are in the reciprocal axes of the conventional cell.", "The remaining notes are on the crystal's structure and ground state.", "A real form can lie above another if it is made at high pressure or temperature. DFT can also misrank two forms, as r²SCAN puts rutile above anatase, and hcp Co above bcc.", "In our tests on five chlorides and bromides, the gap in r²SCAN with a U was up to 1.5 eV too narrow. We have tested no fluoride, whose gap may be several eV too narrow.", "r²SCAN+U can choose the wrong magnetic order, or give one to a crystal that really has none.", "A U can give moments to a compound with one d electron that really has none, as it does the metal SrVO₃, and VO₂, whose ions really pair."], "caution": "The crystal's structure or ground state is in some doubt; see the notes after the results.", "values": {"refractive_index_at_long_wavelengths": 1.65, "electronic_permittivity": 2.71, "refractive_index_at_589_nm": 1.66, "refractive_index_at_589_nm_by_polarisation": {"along a": 1.73, "along b": 1.65, "along c": 1.62}, "birefringence_at_long_wavelengths": 0.099, "birefringence_at_589_nm": 0.107, "abbe_number": 54, "onset_of_direct_absorption_at_1_per_μm_eV": 4.51, "onset_above_band_gap_eV": 0.35, "onset_of_direct_absorption_at_10_per_μm_eV": 6.72, "direct_absorption_at_589_nm_per_μm": 0, "efficiency_of_an_ideal_solar_cell_0.5_μm_thick_by_direct_absorption_percent": 0.0}, "structure": {"cell": {"a": 7.868, "b": 27.656, "c": 7.359}, "sites": [["Ba", "16b", 0.0088, 0.1956, 0], ["V", "16b", -0.0021, 0.1729, 0.5045], ["O", "16b", 0.0898, 0.4536, 0.8193], ["F", "16b", 0.017, 0.1185, 0.6774], ["F", "16b", 0.0889, 0.2811, 0.8346], ["F", "16b", 0.0829, 0.1376, 0.3017], ["F", "16b", 0.086, 0.0493, 0.9205]], "relaxed_in": "r²SCAN+U (U = 1 eV on V)", "starting_structure": "a measured one from the Crystallography Open Database"}, "ground_state": {"method": "r²SCAN+U", "program": "dft", "energy_above_hull_meV_per_atom": 15, "magnetic_order": "ferromagnetic", "kind_of_order_is_decided_in_this_method": false}, "notes_on_the_results": {"notes": ["Every transition is moved up by 1.82 eV, which makes the least direct gap 4.18 eV, as in HSE06. The band gap in HSE06 is 4.16 eV, and without phonons nothing is absorbed between the two.", "The transition across r²SCAN+U's least direct gap, at the zone-boundary point k = (0.5, 0.5, 0.5), is forbidden or nearly so: its Kane energy 2|p|²/m is under 0.01 eV. The first transition at that point whose mean Kane energy is 1 eV or more lies 3.04 eV higher.", "Direct absorption that is under 1 per μm, but can still matter in a thick piece, begins at the least direct gap of 4.18 eV.", "Some polarisation reaches 1 per μm at 4.19 eV, and each has done so by 4.47 eV. But they don't all reach it at once until 6.70 eV. By axis, it is first reached at 4.19 eV along a, 4.21 eV along b and 4.47 eV along c.", "Up to 11 eV, the mean ε₂, smoothed, has peaks of 2.2 at 7.0 eV, 2.3 at 7.9 eV, 2.8 at 9.6 eV and 3.2 at 10.2 eV.", "The remaining notes are on the crystal's structure and ground state.", "The crystal lies 15 meV per atom above another structure of this formula, one built by analogy with a form of BaTiOF₄, in space group Pca2_1.", "The magnetic order is undecided, since the lowest states are too close to rank with confidence."]}, "run_times": {"this_property": ["HSE06 single point with band energies (28 atoms, 25 k-points, bands at 1 k-point, spin-polarised): 3.6 min on 16 vCPUs (AMD EPYC).", "r²SCAN+U single point with independent-particle optics, 2 runs (28 atoms, 96 k-points, spin-polarised): 1.7 min (1 k-point for the optics, 81 empty bands) and 26 min (125 empty bands) on 16 vCPUs (AMD EPYC).", "Together these used 8.5 vCPU-hours."]}}